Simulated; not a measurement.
{"formula": "PbNi3(P2O7)2", "space_group": "P2_1/c", "property": "Bader charges", "method": {"name": "r²SCAN+U (U = 2.4 eV on Ni), with Bader's analysis of the density", "program": "our DFT code", "known_error": "In our tests on over 100 crystals, our DFT code's and VASP's mean charges of an element differed by 0.01 e in the median, and by about 0.3 e at most, in perchlorates, where our DFT code's match a calculation with all the electrons."}, "notes": ["Sites are numbered by element in the order of the structure's list, and are given only where an element's atoms differ by 0.05 e or more.", "A Bader charge is not an oxidation state: in a salt it's usually smaller, and in an alloy it also counts how the atoms share the space.", "Our own script averages the atoms' charges, and gives any maximum of the density on a bond between two like atoms of a non-metal or metalloid to those atoms.", "The values leave out spin–orbit coupling.", "The remaining notes are on the crystal's structure and ground state.", "In our tests on oxides of divalent Mn or Ni, the gap in r²SCAN with a U was mostly too narrow, by up to 1.8 eV.", "r²SCAN+U can choose the wrong magnetic order, or give one to a crystal that really has none."], "structure": {"cell": {"a": 7.443, "b": 7.697, "c": 9.482, "beta": 112.26}, "sites": [["Pb", "2a", 0, 0, 0], ["Ni", "2b", 0.5, 0, 0], ["Ni", "4e", 0.3169, 0.1257, 0.4744], ["P", "4e", 0.1038, 0.0582, 0.7001], ["P", "4e", 0.3892, 0.7032, 0.1942], ["O", "4e", 0.1011, 0.5227, 0.8101], ["O", "4e", 0.1269, 0.1776, 0.5814], ["O", "4e", 0.1815, 0.6297, 0.178], ["O", "4e", 0.2333, 0.1187, 0.8631], ["O", "4e", 0.3478, 0.624, 0.6121], ["O", "4e", 0.4736, 0.5745, 0.1135], ["O", "4e", 0.5016, 0.2101, 0.1338]], "relaxed_in": "r²SCAN+U (U = 2.4 eV on Ni)", "starting_structure": "a calculated one from the Materials Project"}, "values": {"mean_charges_e": {"Pb": 1.57, "Ni": 1.44, "P": 3.88, "O": -1.53}, "charges_of_unlike_sites_e": {"O1": -1.52, "O2": -1.52, "O3": -1.62, "O4": -1.52, "O5": -1.52, "O6": -1.5, "O7": -1.5}, "mean_basin_volumes_Å3": {"Pb": 21.0, "Ni": 9.1, "P": 2.8, "O": 13.7}}, "ground_state": {"method": "r²SCAN+U", "program": "our DFT code", "energy_above_hull_meV_per_atom": 0, "magnetic_order": "antiferromagnetic"}, "run_times": {"this_property": ["Our DFT code, r²SCAN+U single point with Bader charges (44 atoms, 80 k-points, spin-polarised): 1.9 min on 16 vCPUs (AMD EPYC)."]}}